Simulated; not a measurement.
{"formula": "Zn2Mo3O8", "space_group": "P6_3mc", "property": "relaxed structure and ground state", "method": {"name": "r²SCAN+U (U = 2.7 eV on Mo)", "program": "our DFT code", "in_general": "The crystal is relaxed with density functional theory in our DFT code, a plane-wave PAW code, using r²SCAN+U, with spin. That is r²SCAN, a meta-GGA functional, with Dudarev's U of 1.4 eV on Ti, 1 eV on V, 1 eV on Cr, 1.7 eV on Mn, 2.5 eV on Fe, 2.3 eV on Co, 2.4 eV on Ni, 2.7 eV on Mo and 3 eV on W. DFT starts from a learned potential's guess (PET-MAD or PET-OMat) where that lies near the starting structure, and from the starting structure too where the guess goes far. A few collinear magnetic orders are tried wherever a moment survives, and the relaxation keeps the starting symmetry unless such an order, or an order of the orbitals, lowers it. All this is at 0 K, for perfectly ordered crystals, without zero-point energy, spin–orbit coupling or long-range dispersion forces. Each U acts on the metal's d orbitals, made orthogonal to its neighbours' orbitals. Shinagawa et al. fitted the values to oxides' enthalpies and cathodes' voltages (2026, arXiv:2611.35542), and we refitted V's and Fe's to measured enthalpies, since theirs act on other orbitals and are too strong on these. With a U the d electrons can settle in several states. So where a magnetic ion's electrons have a choice of orbitals, or a magnet has little or no gap, our DFT code searches for the lowest state within the cell. Where its orbitals have less symmetry than the crystal, the atoms are free to follow. Bonding puts some charge into orbitals that are formally empty, most often under 0.4 of an electron for each orbital and spin, but up to about 0.75 in those that point at the anions around trivalent or tetravalent Mn or Ni. So a d shell's printed occupations add up to more than its ion's count, by about 0.3 for a divalent ion in an oxide, 1 for a trivalent one, 2 for a tetravalent one, and 2 to 4.5 where it is formally empty.", "caveats": ["The reference energies of O₂, F₂, Cl₂ and each metal with a U, and most values of U, were fitted to measured formation enthalpies, which may have included this crystal's."]}, "structure": {"cell": {"a": 5.773, "c": 9.91}, "sites": [["Zn", "2b", "1/3", "2/3", 0], ["Zn", "2b", "1/3", "2/3", 0.4318], ["Mo", "6c", 0.1454, 0.8546, 0.6982], ["O", "2a", 0, 0, 0.0554], ["O", "2b", "1/3", "2/3", 0.8039], ["O", "6c", 0.1669, 0.8331, 0.3146], ["O", "6c", 0.4882, 0.5118, 0.5831]], "relaxed_in": "r²SCAN+U (U = 2.7 eV on Mo)", "starting_structure": "a measured one from the Crystallography Open Database", "before_relaxation": {"space_group": "P6_3mc", "cell": {"a": 5.784, "c": 9.9}, "sites": [["Zn", "2b", "1/3", "2/3", 0], ["Zn", "2b", "1/3", "2/3", 0.4353], ["Mo", "6c", 0.146, 0.854, 0.6986], ["O", "2a", 0, 0, 0.0567], ["O", "2b", "1/3", "2/3", 0.8034], ["O", "6c", 0.1672, 0.8328, 0.3152], ["O", "6c", 0.4884, 0.5116, 0.5823]]}}, "values": {"volume_Å3_per_atom": 11.0, "density_g_per_cm3": 6.35, "formation_energy_eV_per_atom": -1.853, "band_gap_eV": 2.4, "least_direct_gap_eV": 2.4, "magnetic_order": "none"}, "measured": ["Measured at an unlisted temperature: a = 5.784 Å and c = 9.900 Å (Abe et al., Journal of Solid State Chemistry, 2009; COD 1563740). The relaxed volume is 0.3% smaller. In the measured cell, the relaxed fractional coordinates put every atom within 0.04 Å of its measured place."], "notes_on_the_results": {"notes": ["Relaxed Zn₂Mo₃O₈: space group P6_3mc, 26 atoms in the primitive cell, 11.00 Å³ per atom, 6.35 g/cm³", "Neighbours: Zn1 has 4 O (1 at 1.94 and 3 at 1.97 Å) [ZnO₄ tetrahedron, angles 104 to 115°]. Zn2 has 6 O (3 at 2.03 and 3 at 2.16 Å) [ZnO₆ octahedron, angles 77 to 96°]. Mo has 6 O at 1.95 to 2.15 Å and 2 Mo at 2.52 Å [MoO₆ octahedron, uneven bonds, angles 79 to 101°]. O1 has 3 Mo at 2.03 Å. O2 has 1 Zn at 1.94 Å and 3 Mo at 2.15 Å. O3 has 2 Mo at 1.95 Å and 1 Zn at 2.03 Å. O4 has 2 Zn at 1.97 and 2.16 Å and 2 Mo at 2.08 Å. The shortest Zn–Mo distance is 3.24 Å and Zn–Zn 3.40 Å.", "Formation energy: −1.853 eV per atom, from hcp Zn (space group P6_3/mmc), Mo's fitted energy and O₂'s fitted energy.", "In r²SCAN+U, our DFT code puts Mo₂O₃, of which our lists have no measured sample, 0.2 eV per Mo below a mixture of Mo and MoO₂, with the metal at its fitted energy. VASP, whose U acts on other orbitals, puts it 0.1 eV above. So the energy of a reaction in which trivalent Mo changes its valence is unsure by a few tenths of an eV per Mo. The U also works against Mo–Mo bonds, and removes the pairs of MoO₂'s measured structure.", "Magnetism: no moments survive from a start with parallel spins.", "Occupations of the d shells' natural orbitals, out of 1 for each spin, with U = 2.7 eV on Mo: Mo, 0.62, 0.57, 0.35, 0.32, 0.28 in both spins.", "Band gap (r²SCAN+U): 2.40 eV, direct, at M. The valence bands are as high at a point near k = (0.45, 0.09, 0), to within 0.01 eV. Here k is in the reciprocal axes of the conventional cell."]}, "run_times": {"this_calculation": ["The learned potential PET-MAD, first guess at the structure, which DFT may not use (26 atoms): 13 s on 4 vCPUs (AMD EPYC).", "Our DFT code, r²SCAN+U single point, 2 runs (26 atoms): 25 s (196 k-points) and 31 s (48 k-points, spin-polarised) on 4 vCPUs.", "Our DFT code, r²SCAN+U relaxation (26 atoms, 48 k-points, 6 steps): 14 s on 16 vCPUs (Intel Xeon).", "Our DFT code, r²SCAN+U single point with band energies (26 atoms, 196 k-points, bands at 50 k-points): 15 s on 16 vCPUs (AMD EPYC).", "Our DFT code, r²SCAN+U single point with band energies (26 atoms, 196 k-points, bands at 25 k-points): 52 s on 4 vCPUs (Intel Xeon 6975P-C).", "Together these used 16 vCPU-minutes."]}}